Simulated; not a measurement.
{"formula": "Ba2PtAu3", "space_group": "Pmm2", "property": "optical response and colour of a metal", "method": {"name": "r²SCAN", "program": "dft", "known_error": "In our tests on 21 metals, its reflectance near 633 nm missed the measured one by 4 percentage points in the median, but by 19 to 28 in copper, TiN and AuAl₂, and in an earlier test by 38 in VN."}, "notes": ["The spectrum is that of independent particles, without local fields or spin–orbit coupling. The free electrons' damping isn't calculated, but taken as 0.1 eV. The transitions between bands are smeared by 0.1 eV, and their lifetimes, which would smooth peaks and dips, are left out.", "A reflectance is a flat surface's at normal incidence, and the colour is that of its mirror reflection in daylight. They and ε are means over polarisations. The film is free-standing and has that mean ε, and the sunlight is AM1.5G. The sphere is far smaller than the wavelength, and a value for a range is a mean over photon energy.", "r²SCAN puts the filled d bands of Au too high, so any transitions from them begin too low, in a true metal by some tenths of an eV.", "The lowest plasmon is taken as the first energy at which ε₁ rises through zero with an ε₂ under 2, or under 5 if that zero is sharp. The strongest peak of energy loss can lie far higher."], "values": {"unscreened_plasma_energy_of_free_electrons_eV": 3.58, "least_unscreened_plasma_energy_over_polarisations_eV": 2.77, "polarisation_of_plasmon_and_onset": "along b", "lowest_plasmon_eV": 7.49, "interband_onset_eV": null, "reflectance_percent": {"450 nm": 40, "550 nm": 38, "633 nm": 39, "650 nm": 39}, "permittivity_at_633_nm": {"ε1": 3.7, "ε2": 11}, "interband_ε2": {"0.5 eV": 21, "0.75 eV": 8.7, "1 eV": 6.1, "1.25 eV": 7.8, "1.5 eV": 12, "2 eV": 10, "3 eV": 10, "5 eV": 4.9}, "colour_CIELAB": {"L*": 68, "a*": 1, "b*": -2, "C*": 2}, "sunlight_absorbed_by_an_opaque_piece_percent": 58, "daylight_through_a_10_nm_film_percent": 40, "width_of_hyperbolic_range_eV": 0.0, "absorption_of_a_small_sphere_in_water_um2_per_um3": {"400 to 700 nm": 15, "700 to 1350 nm": 8.0}, "mean_interband_ε2_from_800_to_2500_nm": 9.4}, "structure": {"cell": {"a": 4.294, "b": 4.734, "c": 8.212}, "sites": [["Ba", "1a", 0, 0, 0], ["Ba", "1b", 0, 0.5, 0.4773], ["Pt", "1c", 0.5, 0, 0.3172], ["Au", "1c", 0.5, 0, 0.6458], ["Au", "1d", 0.5, 0.5, 0.1591], ["Au", "1d", 0.5, 0.5, 0.8218]], "relaxed_in": "r²SCAN", "starting_structure": "a calculated one from the Alexandria database"}, "ground_state": {"method": "r²SCAN", "program": "dft", "energy_above_hull_meV_per_atom": 40, "magnetic_order": "none"}, "notes_on_the_results": {"notes": ["The free electrons' plasma energy is 3.58 eV (2.8 along a, 4.1 along b and 3.7 along c). The plasmon is given for light polarised along b, where the crystal conducts best. That polarisation's ε₁ first rises through zero at 1.04 eV, but with an ε₂ of 8.6 that is too damped to count as a plasmon. The lowest zero that is sharp, or has little loss, is the plasmon at 7.49 eV. By axis, the lowest plasmons are: none under 8 eV (a zero at 0.93 eV is too damped) along a, 7.49 eV (a zero at 1.04 eV is too damped) along b and 7.26 eV (a zero at 1.13 eV is too damped) along c.", "Up to 8 eV, the mean ε₂ of the transitions between bands has a local peak of 13 at 1.6 eV. For light polarised along b, the ε₂ of the transitions between bands is already over 1 at 0.3 eV, the lowest energy that is looked at, so no onset is given. A clear window, in which it stays under 1 just above the plasmon, is looked for only where the plasmon lies under 5 eV.", "At 633 nm, by axis, ε is 8.2 + 4.6i along a, 0.82 + 15i along b and 2.2 + 12i along c. Depending on the polarisation, it reflects 27% along a, 48% along b and 42% along c, a contrast of 21 points.", "Between 0.5 and 5 eV, a small sphere of it in water absorbs with its most prominent peak at 1.00 eV, where its cross-section for each volume is 11 μm² per μm³ and ε is −1.9 + 8.6i for the polarisation that absorbs most. By 5 eV that cross-section has risen further, to 84. The sphere's plasmon needs ε₁ near −3.5 and a small ε₂.", "From 2.98 eV to 6.67 eV, ε₁ is negative for one polarisation and positive for another, and that is the widest of several such stretches. But to count as hyperbolic it has to be larger in size than ε₂ in both, and no such range is 0.05 eV wide. Within that stretch it comes nearest at 4.62 eV, where ε is 3.5 + 7.1i along a, −2.8 + 5.8i along b and −2.0 + 5.4i along c."]}, "run_times": {"this_property": ["r²SCAN single point with independent-particle optics (6 atoms, 392 k-points, 196-point k-mesh for the optics, 109 bands, k·p interpolation between the k-points): 86 s on 4 vCPUs (AMD EPYC)."]}}